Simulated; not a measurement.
{"formula": "La2GeSi2", "space_group": "Cmcm", "property": "orbital make-up of the electronic states", "method": {"name": "r²SCAN, with Löwdin's projections of the states", "program": "our DFT code", "known_error": "In our tests on 61 crystals, our DFT code and VASP agreed within 0.05 eV on a centre and 1 point on a share nine times in ten, but another choice of orbitals often changes a share by 10 to 60% of itself, and typically moves a centre by 0.1 eV, or by 0.3 for an early metal's d and 0.7 for a metal's p."}, "notes": ["Our DFT code projects the states on free atoms' orbitals, made orthogonal by Löwdin's method, and our own script averages over energy, so counts and shares are approximate.", "A shell's centre is the mean energy of the middle 80% of its filled states, over all its element's atoms, and its marks are the means around their 10% and 90% points. Its count includes its share of the bonds, so a formally empty shell has one too.", "Energies are from the Fermi level, and states are counted down to −12 eV, or −17 for La 5d, Ge 4s, Ge 4p and Si 3p. A shell may have gaps between its marks, so its centre is a mean and needn't be a level. Weight in a distant band can pull a mark far out, and the centre too.", "Densities of states are of both spins, and are converged to about 5%, except beside narrow peaks and in dips. Those at the Fermi level are averaged over about 0.1 eV, so beside a steep edge they take in its tail.", "The rest of the states lies in shells that aren't named, such as most elements' outer s, or in no orbital, as between the atoms. Most metals' empty p shells aren't projected on, so their neighbours' counts and shares take in part of that weight.", "The d shell of La is wide enough to take in part of the neighbours' states, so its weight in the filled states and at the Fermi level can be too high.", "The f shell of La is empty in the free atom, so its count is mixed in from other states, and its weight in the filled states and at the Fermi level depends much on the projection."], "caution": "The crystal's structure or ground state is in some doubt; see the notes after the results.", "values": {"filled_shells": {"La 5d": {"electrons_per_atom": 2.2, "centre_eV": -2.31, "lower_mark_eV": -7.6, "upper_mark_eV": -0.3}, "La 4f": {"electrons_per_atom": 0.2, "centre_eV": -1.68, "lower_mark_eV": -5.6, "upper_mark_eV": -0.2}, "Ge 4s": {"electrons_per_atom": 1.3, "centre_eV": -8.65, "lower_mark_eV": -10.4, "upper_mark_eV": -4.2}, "Ge 4p": {"electrons_per_atom": 2.8, "centre_eV": -2.77, "lower_mark_eV": -5.8, "upper_mark_eV": -1.1}, "Si 3p": {"electrons_per_atom": 2.7, "centre_eV": -3.6, "lower_mark_eV": -8.0, "upper_mark_eV": -1.4}}, "states_at_the_fermi_level_per_eV_per_atom": 0.49, "mean_states_per_eV_per_atom_in_ranges_from_the_fermi_level": {"−1.5 to 0 eV": 0.38, "−0.3 to 0 eV": 0.5, "0 to 0.3 eV": 0.54, "0 to 1.5 eV": 0.7}, "shares_at_the_fermi_level_percent": {"La 5d": 50, "Si 3p": 14, "Ge 4p": 13, "La 4f": 9, "Ge 4s": 2, "the rest": 12}, "states_at_the_fermi_level_per_eV_per_atom_of_its_element": {"La 5d": 0.62, "La 4f": 0.11, "Ge 4s": 0.052, "Ge 4p": 0.31, "Si 3p": 0.18}}, "structure": {"cell": {"a": 4.283, "b": 25.062, "c": 4.451}, "sites": [["La", "4c", 0, 0.0698, 0.25], ["La", "4c", 0, 0.7019, 0.25], ["Ge", "4c", 0, 0.8308, 0.25], ["Si", "4c", 0, 0.3857, 0.25], ["Si", "4c", 0, 0.479, 0.25]], "relaxed_in": "r²SCAN", "starting_structure": "a calculated one, made by putting other elements into a structure from the Materials Project or the Crystallography Open Database and relaxing it with the learned potential PET-OMat"}, "ground_state": {"method": "r²SCAN", "program": "our DFT code", "energy_above_hull_meV_per_atom": 16, "magnetic_order": "ferromagnetic", "kind_of_order_is_decided_in_this_method": false}, "notes_on_the_results": {"notes": ["Within 1.5 eV of the Fermi level the density of states, per eV and atom and averaged over about 0.1 eV, is highest (1.06) at the upper end of that range. Within 1.5 eV of the Fermi level it is lowest (0.23) at −0.90 eV.", "The remaining notes are on the crystal's structure and ground state.", "The magnetic order is undecided, since a rougher run with opposed spins, which are slight within the atomic spheres, ended near or below parallel spins and wasn't followed up. DFT often gives a metal weak moments that the real one lacks, so this one's may not be real."]}, "run_times": {"this_property": ["Our DFT code, r²SCAN single point with density of states (10 atoms, 648 k-points, 3,840-point k-mesh for the density of states, spin-polarised): 2.5 min on 16 vCPUs (AMD EPYC)."]}}